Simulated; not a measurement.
{"formula": "MnSbO2At", "space_group": "P2_1/m", "property": "magnetic ordering temperature, exchange couplings and magnons", "method": {"name": "r²SCAN linear response, with a classical Monte Carlo", "program": "The DFT code and UppASD 6.0.2"}, "notes": ["These values belong to the calculated collinear order, which may well not be the real one, and another order would have others.", "The spins are turned slightly, with all the electrons free to relax, and the energy is mapped on E = −Σ J e·e over pairs of unit vectors, so a positive J favours parallel spins.", "The model leaves out anisotropy, which can hold a collinear order against a small gain.", "The Curie–Weiss temperature is much rougher than an ordering temperature, and can have the wrong sign where couplings compete.", "A coupling's neighbours are the number of such pairs that an atom of its first site has, on average.", "With the same couplings, quantum spins S would have mean-field and Curie–Weiss temperatures (S + 1)/S times as large as these classical ones.", "The values leave out spin–orbit coupling.", "The remaining notes are on the crystal's structure and ground state.", "Nearly all the compounds of At from which the hull is built are copies of like elements' compounds, so a missing competing phase is likelier than usual.", "Spin–orbit coupling, left out unless a result names it, is strong in At. In our r²SCAN tests it raised four astatides' formation energies by 0.2 eV per At atom, lowered KAtF₄'s by as much, and narrowed the astatides' gaps by up to 0.9 eV.", "Without a U, the gap in r²SCAN+rVV10 of a compound with moments on an open d shell can be several times too narrow.", "With spin–orbit coupling a gap in r²SCAN+rVV10 is usually too narrow, so it needn't be nearer the real one than the gap without.", "r²SCAN+rVV10 can choose the wrong magnetic order, or give one to a crystal that really has none."], "caution": "Some of these results are doubtful; see the notes after them.", "structure": {"cell": {"a": 7.191, "b": 4.099, "c": 7.353, "beta": 92.3}, "sites": [["Mn", "2e", 0.132, 0.25, 0.0885], ["Sb", "2e", 0.6183, 0.25, 0.1595], ["O", "2e", 0.4021, 0.25, 0.9558], ["O", "2e", 0.8502, 0.25, 0.0096], ["At", "2e", 0.236, 0.25, 0.4513]], "relaxed_in": "r²SCAN+rVV10", "starting_structure": "a guess, made by putting other elements into another crystal's structure, with its cell estimated from like compounds, by learned potentials and a fit to DFT's volumes"}, "values": {"neel_temperature_K": null, "mean_field_temperature_K": null, "curie_weiss_temperature_K": -182, "model_keeps_the_order": false, "magnon_bandwidth_meV": null, "mean_spins_with_what_they_induce_μB": {"Mn": 4.97}, "chief_couplings": [{"pair": "Mn–Mn", "distance_Å": 3.05, "neighbours": 1, "spins": "opposed", "J_meV": -15.3}, {"pair": "Mn–Mn", "distance_Å": 3.05, "neighbours": 1, "spins": "parallel", "J_meV": -7.1}, {"pair": "Mn–Mn", "distance_Å": 4.1, "neighbours": 2, "spins": "opposed", "J_meV": -10.4}, {"pair": "Mn–Mn", "distance_Å": 5.87, "neighbours": 2, "spins": "half opposed", "J_meV": 0.41}, {"pair": "Mn–Mn", "distance_Å": 6.73, "neighbours": 2, "spins": "half opposed", "J_meV": -0.9}, {"pair": "Mn–Mn", "distance_Å": 7.35, "neighbours": 2, "spins": "parallel", "J_meV": -0.42}]}, "ground_state": {"method": "r²SCAN+rVV10", "program": "dft", "energy_above_hull_meV_per_atom": 97, "magnetic_order": "antiferromagnetic"}, "notes_on_the_results": {"notes": ["In this calculation it is an insulator. The moment on At (0.10 μB) counts as induced, and not as a spin. Induced moments are by Hirshfeld's partitioning.", "All of one atom's couplings add up to: Mn +29.6 meV. In such a sum each counts as positive where it favours this order. The model fades them out between 7 and 14 Å, and each sum is of the faded ones, though the chief couplings are given whole. Pairs that the crystal's symmetry relates have different couplings in this order, which no Heisenberg model on a rigid lattice would give. One cause may be that the order strains the cell, so that the pairs' lengths differ from those listed by up to 0.04 Å. The couplings are therefore averaged for all but the magnons, and then add up to: Mn +21.2 meV. In the model, parallel spins lie 34 meV per spin above this order, with the structure held.", "Cooled in UppASD, the model ends in a spiral or canted state, 1.9 meV per spin below this order. That gain is 15.1% of the cooled state's energy. In that state the Mn–Mn pairs at 3.05 Å that are parallel in this order have a mean cosine of −0.31, and the Mn–Mn pairs at 3.05 Å that are opposed in this order have a mean cosine of −0.31.", "In a classical Monte Carlo (UppASD) the cooled state orders at 24 K, against 97 K in mean field. Since that state isn't the collinear order that was calculated, neither of its temperatures is given as a value. Couplings from small turns may not hold so far from the calculated order, so they suggest only that turning some spins would lower it. In one direction its order has next to no stiffness, since its layers or chains are hardly coupled or since couplings cancel, and a lone layer or chain of such spins never quite orders. So the Monte Carlo's figure is only an estimate: the temperature at which the order spreads across the finite sample that was simulated, or across one of its layers. Whether and where the real crystal orders would depend on its anisotropy and on quantum fluctuations, which are left out.", "The response is on a k-mesh of 48 points, with a smearing of 0.05 eV.", "For Cr, Mn, Fe and Ni, r²SCAN's couplings are usually too strong (judging by Alaei et al., arXiv:2504.15764). Classical spins order too low, which partly hides that in the temperature.", "The remaining notes are on the crystal's structure and ground state.", "In its magnetic order, a distortion strains the crystal by up to 0.4% and shifts atoms by up to 0.03 Å, which is averaged out in the structure that is given.", "The ground state's band edges weren't searched for again with spin–orbit coupling, so its gap with that may be too wide."]}, "run_times": {"this_property": ["r²SCAN single point (20 atoms, 48 k-points, spin-polarised, light settings): 28 s on 16 vCPUs (Intel Xeon).", "r²SCAN single point with exchange couplings (20 atoms, 48 k-points, spin-polarised): 2.1 min on 16 vCPUs (Intel Xeon).", "UppASD, classical Heisenberg Monte Carlo temperature scan with the model's ground state and spin waves (4 spins and 200 couplings per cell, supercells of some thousands of spins): 2.5 min on 2 vCPUs (AMD EPYC).", "Together these used 47 vCPU-minutes."]}}